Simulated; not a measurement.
{"formula": "CsF", "space_group": "Fm-3m", "property": "relaxed structure and ground state", "method": {"name": "PBE", "program": "VASP 6.6.1", "in_general": "The crystal is relaxed with density functional theory in VASP, a plane-wave PAW code, using PBE, a GGA functional, with spin. DFT starts from a learned potential's guess (PET-MAD or PET-OMat) where that lies near the starting structure, and from the starting structure too where the guess goes far. A few collinear magnetic orders are tried wherever a moment survives, and the relaxation keeps the starting symmetry unless such an order lowers it. All this is at 0 K, for perfectly ordered crystals, without zero-point energy, spin–orbit coupling, a Hubbard U or long-range dispersion forces. VASP gives the energies, forces and stresses, and our own optimiser moves the atoms and the cell, with the stress corrected for the finite cutoff."}, "structure": {"cell": {"a": 6.118}, "sites": [["Cs", "4a", 0, 0, 0], ["F", "4b", 0.5, 0.5, 0.5]], "relaxed_in": "PBE", "starting_structure": "a measured one from the Crystallography Open Database", "before_relaxation": {"space_group": "Fm-3m", "cell": {"a": 6.008}, "sites": [["Cs", "4a", 0, 0, 0], ["F", "4b", 0.5, 0.5, 0.5]]}}, "values": {"volume_Å3_per_atom": 28.62, "density_g_per_cm3": 4.41, "formation_energy_eV_per_atom": -2.636, "band_gap_eV": 5.28, "least_direct_gap_eV": 5.56, "magnetic_order": "none"}, "measured": ["Measured at an unlisted temperature: a = 6.008 Å (Wyckoff, Crystal Structures, volume 1, 1963; COD 9008621). The relaxed volume is 5.6% larger."], "notes_on_the_results": {"notes": ["Relaxed CsF: space group Fm-3m, 2 atoms in the primitive cell, 28.62 Å³ per atom, 4.41 g/cm³", "Neighbours: Cs has 6 F at 3.06 Å [CsF₆ octahedron]. F has 6 Cs at 3.06 Å.", "Formation energy: −2.636 eV per atom, from bcc Cs (space group Im-3m) and F₂ molecules.", "Magnetism: no moments survive from a start with parallel spins.", "Band gap (PBE): 5.28 eV, indirect, from X to Γ. The least direct gap is 5.56 eV, at Γ."]}, "run_times": {"this_calculation": ["VASP, PBE single point, 2 runs (2 atoms): 9 s (7×7×7 k-mesh) and 11 s (5×5×5 k-mesh, spin-polarised, light settings) on 16 vCPUs (AMD EPYC).", "The learned potential PET-OMat, finite-difference Hessian to precondition DFT's relaxation (2 atoms): 9 s on 4 vCPUs (AMD EPYC).", "VASP, PBE relaxation (2 atoms, 5×5×5 k-mesh, 4 steps): 21 s on 16 vCPUs (AMD EPYC).", "VASP, PBE single point with band energies (2 atoms, 6×6×6 k-mesh, bands at 52 k-points): 12 s on 16 vCPUs (AMD EPYC).", "Together these used 15 vCPU-minutes."]}}